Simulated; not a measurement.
{"formula": "BiNbO4", "space_group": "P-1", "property": "band gap", "method": {"name": "HSE06, without phonons or spin–orbit coupling, but for the values that name the coupling", "program": "dft", "known_error": "In our tests on 25 oxides of early transition metals to which it gave 2 to 4 eV, HSE06 missed the measured gap, mostly an edge of absorption, by 0.4 eV on average, and was usually too wide."}, "notes": ["The change that spin–orbit coupling makes to the gap is from HSE06 made self-consistent with it.", "The remaining notes are on the crystal's structure and ground state.", "A real form can lie above another if it is made at high pressure or temperature. DFT can also misrank two forms, as r²SCAN puts rutile above anatase, and hcp Co above bcc."], "caution": "The crystal's structure or ground state is in some doubt; see the notes after the results.", "values": {"band_gap_eV": 3.85, "gap_type": "direct", "valence_top_at": "Γ", "conduction_bottom_at": "Γ", "least_direct_gap_eV": 3.85, "band_gap_with_spin_orbit_eV": 3.68, "gap_type_with_spin_orbit": "indirect, but nearly direct", "least_direct_gap_with_spin_orbit_eV": 3.7}, "structure": {"cell": {"a": 5.543, "b": 7.651, "c": 7.973, "alpha": 77.78, "beta": 89.75, "gamma": 92.86}, "sites": [["Bi", "2i", 0.2167, 0.1667, 0.1263], ["Bi", "2i", 0.2652, 0.122, 0.6281], ["Nb", "2i", 0.255, 0.6747, 0.1779], ["Nb", "2i", 0.2768, 0.6554, 0.6783], ["O", "2i", 0.0387, 0.8443, 0.6472], ["O", "2i", 0.0625, 0.4534, 0.7177], ["O", "2i", 0.0585, 0.894, 0.1765], ["O", "2i", 0.2009, 0.6705, 0.9515], ["O", "2i", 0.3434, 0.6807, 0.4473], ["O", "2i", 0.421, 0.4481, 0.2285], ["O", "2i", 0.46, 0.17, 0.8612], ["O", "2i", 0.4941, 0.1039, 0.322]], "relaxed_in": "r²SCAN", "starting_structure": "a measured one from the Crystallography Open Database"}, "measured": ["The measured optical gap is 3.36 eV, at an unstated temperature, by diffuse reflectance, on a polycrystal, taken here to be of the form with space group P-1 (Hossain et al., 2023).", "A measured optical gap includes the effect of vibrations, which usually narrow it, by as much as 1 eV in the widest gaps. The exciton's binding lowers it too, and only some calculations include that. It can lie above a calculated one where the gap is indirect or forbidden, or where it is read from a Tauc plot, which depends on the kind of transition that is assumed."], "ground_state": {"method": "r²SCAN", "program": "dft", "energy_above_hull_meV_per_atom": 8, "band_gap_eV": 3.05, "band_gap_with_spin_orbit_eV": 2.94, "magnetic_order": "none"}, "notes_on_the_results": {"notes": ["The remaining notes are on the crystal's structure and ground state.", "The crystal lies 8 meV per atom above another structure of this formula, a measured one (COD 1532718) in space group Pnna."]}, "run_times": {"this_property": ["HSE06 single point with band energies, 2 runs (24 atoms): 97 s (12 k-points, bands at 2 k-points) and 2.6 min (18 k-points, bands at 1 k-point) on 16 vCPUs.", "HSE06+SOC single point with band energies (24 atoms, 12 k-points, bands at 2 k-points): 7.5 min on 32 vCPUs (Intel Xeon).", "Together these used 5.1 vCPU-hours."]}}